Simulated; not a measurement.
{"formula": "Sr3FeTc2O9", "space_group": "P-3m1", "property": "orbital make-up of the electronic states", "method": {"name": "r²SCAN+U (U = 2.5 eV on Fe), with Löwdin's projections of the states", "program": "our DFT code", "known_error": "In our tests on eleven compounds of Cr to Ni, VASP's U, which acts on other orbitals than our DFT code's, gave the d states 1 to 9 points more of the valence edge, in one made the lowest empty state another band's, and moved the d states' centre up by up to 0.4 eV and the anion's p down by up to 0.6 in the five where those were compared, while another choice of orbitals often changes a share by 10 to 60% of itself."}, "notes": ["Our DFT code projects the states on free atoms' orbitals, made orthogonal by Löwdin's method, and our own script averages over energy, so counts and shares are approximate.", "A shell's centre is the mean energy of the middle 80% of its filled states, over all its element's atoms, and its marks are the means around their 10% and 90% points. Its count includes its share of the bonds, so a formally empty shell has one too.", "What a shell has below the lowest energy that is counted, as in the 2s bands of N, O and F, is left out, so its count can be short.", "Energies are from the Fermi level, and states are counted down to −12 eV. A shell may have gaps between its marks, so its centre is a mean and needn't be a level. Weight in a distant band can pull a mark far out, and the centre too.", "The U lowers the filled states of the shell that it acts on and raises the empty ones, so these figures depend on its size.", "Densities of states are of both spins, and are converged to about 5%, except beside narrow peaks and in dips. Those at the Fermi level are averaged over about 0.1 eV, so beside a steep edge they take in its tail.", "The rest of the states lies in shells that aren't named, such as most elements' outer s, or in no orbital, as between the atoms. Most metals' empty p shells aren't projected on, so their neighbours' counts and shares take in part of that weight.", "The empty d shell of Sr is projected on for the shares, and not for the counts.", "The d shell of Sr is wide enough to take in part of the neighbours' states, so its weight at the Fermi level can be too high.", "The remaining notes are on the crystal's structure and ground state.", "r²SCAN+U can choose the wrong magnetic order, or give one to a crystal that really has none."], "caution": "The crystal's structure or ground state is in some doubt; see the notes after the results.", "values": {"filled_shells": {"Fe 3d": {"electrons_per_atom": 5.7, "centre_eV": -6.68, "lower_mark_eV": -8.2, "upper_mark_eV": -2.6}, "Tc 4d": {"electrons_per_atom": 4.7, "centre_eV": -4.39, "lower_mark_eV": -7.2, "upper_mark_eV": -0.3}, "O 2p": {"electrons_per_atom": 5.1, "centre_eV": -4.1, "lower_mark_eV": -6.8, "upper_mark_eV": -2.0}}, "states_at_the_fermi_level_per_eV_per_atom": 0.26, "mean_states_per_eV_per_atom_in_ranges_from_the_fermi_level": {"−1.5 to 0 eV": 0.22, "−0.3 to 0 eV": 0.36, "0 to 0.3 eV": 0.22, "0 to 1.5 eV": 0.12}, "shares_at_the_fermi_level_percent": {"Tc 4d": 53, "O 2p": 43, "Sr 4d": 2, "the rest": 1}, "states_at_the_fermi_level_per_eV_per_atom_of_its_element": {"Sr 4d": 0.026, "Fe 3d": 0.003, "Tc 4d": 1.02, "O 2p": 0.19}}, "structure": {"cell": {"a": 5.572, "c": 6.827}, "sites": [["Sr", "1a", 0, 0, 0], ["Sr", "2d", "1/3", "2/3", 0.3398], ["Fe", "1b", 0, 0, 0.5], ["Tc", "2d", "1/3", "2/3", 0.8315], ["O", "3e", 0.5, 0, 0], ["O", "6i", 0.1685, 0.8315, 0.6691]], "relaxed_in": "r²SCAN+U (U = 2.5 eV on Fe)", "starting_structure": "a calculated one from the Alexandria database"}, "ground_state": {"method": "r²SCAN+U", "program": "our DFT code", "energy_above_hull_meV_per_atom": 0, "magnetic_order": "antiferromagnetic"}, "notes_on_the_results": {"notes": ["Within 1.5 eV of the Fermi level the density of states, per eV and atom and averaged over about 0.1 eV, is highest (1.19) at the upper end of that range. Unaveraged, it is under 0.002, as in a gap or a very light band, from about +0.18 to +1.33 eV.", "The remaining notes are on the crystal's structure and ground state.", "The electrons with a U may settle in several states, and this is the lowest that a search found in this cell.", "The ground state's Fermi level lies about 0.2 eV below a gap of about 1.2 eV, with 2 holes between them for every 30 atoms.", "The crystal comes out as a metal with its U, which suits insulators: a U favours moments, and an order of charges or orbitals that would open a gap can be missed."]}, "run_times": {"this_property": ["Our DFT code, r²SCAN+U single point with density of states, 2 runs (30 atoms, 192 k-points, 980-point k-mesh for the density of states, spin-polarised): 1.7 to 1.8 min each on 16 vCPUs (Intel Xeon).", "Of these, the runs added for the analysis of the shells (methods run: r²SCAN+U) used 27 vCPU-minutes.", "Of these, the runs added for the analysis of the Fermi level (methods run: r²SCAN+U) used 28 vCPU-minutes.", "A calculation may also rest on runs that weren't added for it."]}}